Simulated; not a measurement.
{"formula": "Rb2Cu(CO3)2", "space_group": "C2/m", "property": "band gap", "method": {"name": "HSE06, without phonons or spin–orbit coupling", "program": "dft", "known_error": "In our tests on nine magnetic oxides of copper, HSE06's gap was always wider than the measured one, by 1.4 eV on average."}, "notes": ["Whether the gap is direct is judged in the zone of the magnetic cell, which is twice as large as the crystal's primitive cell and folds its bands.", "Excitations within a partly filled d shell can absorb light far below this gap.", "The remaining notes are on the crystal's structure and ground state.", "r²SCAN can choose the wrong magnetic order, or give one to a crystal that really has none."], "caution": "The crystal's structure or ground state is in some doubt; see the notes after the results.", "values": {"band_gap_eV": 3.74, "gap_type": "indirect", "least_direct_gap_eV": 3.84, "sizes_of_the_largest_moments_within_atomic_spheres_μB": {"Cu": 0.72}}, "structure": {"cell": {"a": 11.832, "b": 4.912, "c": 6.526, "beta": 117.19}, "sites": [["Rb", "4i", 0.1895, 0, 0.6906], ["Cu", "2a", 0, 0, 0], ["C", "4i", 0.495, 0, 0.2101], ["O", "4i", 0.3795, 0, 0.1599], ["O", "8j", 0.06, 0.2746, 0.2404]], "relaxed_in": "r²SCAN", "starting_structure": "a calculated one from the Alexandria database"}, "ground_state": {"method": "r²SCAN", "program": "dft", "energy_above_hull_meV_per_atom": 9, "band_gap_eV": 1.63, "magnetic_order": "antiferromagnetic"}, "notes_on_the_results": {"notes": ["The remaining notes are on the crystal's structure and ground state.", "The crystal lies 9 meV per atom above another structure of this formula, one built by analogy with a form of K₂CuC₂O₆, in space group Fdd2."]}, "run_times": {"this_property": ["HSE06 single point with band energies (22 atoms, 30 k-points, bands at 10 k-points, spin-polarised): 37 s on 16 vCPUs (AMD EPYC)."]}}